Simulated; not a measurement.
{"formula": "Ca2GaNbO6", "space_group": "P2_1/c", "property": "lattice thermal conductivity", "of": {"temperature_K": 600}, "method": {"name": "the phonons' Boltzmann equation with three-phonon, four-phonon and isotope scattering, and wave-like tunnelling between branches, on forces from r²SCAN", "program": "The DFT code, phono3py 4.13 and FourPhonon 1.3, with our own scripts for the force constants", "known_error": "In our test of r²SCAN near 300 K on 7 crystals with such strongly damped phonons, it was typically a factor of 1.4 from the measured value, and mostly too low."}, "notes": ["The crystal is taken as perfectly ordered, and any mixing of its elements on one kind of site, as in a solid solution, would usually lower the conductivity, and greatly if their masses differ widely.", "The conductivity is a mean over directions, for the perfect lattice as it is at 0 K, whether or not that survives to this temperature.", "The force constants were fitted to the forces in 70 randomly displaced supercells, with Born charges found by perturbation theory with r²SCAN.", "The strongest bonds set the cubic forces' share, which says little of a loosely held atom.", "The carriers' medians are weighted by the heat that each mode carries, and that of the free path needn't be the product of the other two. These medians follow whichever modes still carry the heat, so more scattering can raise them.", "Branches are counted from the lowest at each wavevector.", "The phonons' mesh has 315 wavevectors, and a listed mode's share of the heat is that of all its equivalent wavevectors together. The modes nearest Γ also stand for the longer waves that the mesh misses, so their shares, and those of the lowest frequencies, depend on the mesh.", "Tunnelling between branches is in the conductivity, and is left out of the shares of the heat and of the medians.", "An element's sites are numbered in the order in which the structure lists them.", "Wavevectors q are in the reciprocal axes of the conventional cell.", "The remaining notes are on the crystal's structure and ground state.", "In a wide-gap oxide of Ti, V, Nb, Ta, Mo or W, the gap in r²SCAN is typically 0 to 15% below the measured edge of absorption, by our tests."], "caution": "Some of these results are doubtful; see the notes after them.", "values": {"conductivity_W_per_m_K": 3.2, "conductivity_by_axis_W_per_m_K": {"a": 3.3, "b": 3.0, "c": 3.3}, "principal_conductivities_W_per_m_K": [3.0, 3.2, 3.5], "isotopically_pure_conductivity_W_per_m_K": 3.2, "conductivity_in_100_nm_grains_W_per_m_K": 2.9, "conductivity_by_axis_within_one_100_nm_grain_W_per_m_K": {"a": 2.9, "b": 2.7, "c": 2.9}, "frequency_below_which_heat_is_carried_in_100_nm_grains_cm-1": {"50%": 96, "90%": 306}, "percent_of_heat_by_the_lowest_three_branches_in_100_nm_grains": 63, "lattice_thermal_diffusivity_mm2_per_s": 0.96, "isochoric_heat_capacity_MJ_per_m3_K": 3.37, "heat_carriers": {"median_free_path_nm": 11, "median_speed_km_per_s": 3.7, "median_lifetime_ps": 2.5, "percent_of_heat_capacity_that_carries_half_the_heat": 0.58}, "frequency_below_which_heat_is_carried_cm-1": {"50%": 88, "90%": 278}, "percent_of_heat_by_frequency_cm-1": {"0 to 50": 18, "50 to 100": 44, "100 to 150": 14, "150 to 200": 8, "200 to 250": 5, "250 to 300": 3, "300 to 350": 2, "350 to 400": 2, "over 400": 5}, "percent_of_heat_by_branch": {"1": 20, "2": 23, "3": 25, "4": 2, "5": 3, "6": 1, "7 to 60": 25}, "modes_that_carry_the_most_heat": [{"branch": 3, "at": "q = (1/9, 0, 0)", "equivalent_wavevectors": 2, "frequency_cm-1": 66, "speed_km_per_s": 7.6, "lifetime_ps": 8.2, "percent_of_heat": 4.3}, {"branch": 3, "at": "q = (1/9, 0, −1/5)", "equivalent_wavevectors": 2, "frequency_cm-1": 61, "speed_km_per_s": 7.5, "lifetime_ps": 7.5, "percent_of_heat": 3.6}, {"branch": 3, "at": "q = (0, 1/7, 1/5)", "equivalent_wavevectors": 4, "frequency_cm-1": 98, "speed_km_per_s": 7.6, "lifetime_ps": 3.6, "percent_of_heat": 3.3}, {"branch": 3, "at": "q = (0, 1/7, 0)", "equivalent_wavevectors": 2, "frequency_cm-1": 66, "speed_km_per_s": 7.3, "lifetime_ps": 5.0, "percent_of_heat": 2.8}, {"branch": 2, "at": "q = (0, 1/7, 0)", "equivalent_wavevectors": 2, "frequency_cm-1": 42, "speed_km_per_s": 4.7, "lifetime_ps": 11, "percent_of_heat": 2.6}, {"branch": 3, "at": "q = (1/9, 1/7, 0)", "equivalent_wavevectors": 4, "frequency_cm-1": 93, "speed_km_per_s": 7.2, "lifetime_ps": 2.8, "percent_of_heat": 2.4}, {"branch": 3, "at": "q = (0, 0, 1/5)", "equivalent_wavevectors": 2, "frequency_cm-1": 68, "speed_km_per_s": 7.7, "lifetime_ps": 4.3, "percent_of_heat": 2.3}, {"branch": 1, "at": "q = (0, 0, 1/5)", "equivalent_wavevectors": 2, "frequency_cm-1": 38, "speed_km_per_s": 4.2, "lifetime_ps": 14, "percent_of_heat": 2.3}], "heat_capacity_weighted_anharmonic_linewidth_percent_of_frequency": 5.4, "cubic_forces_at_classical_thermal_displacements_percent_of_harmonic": 20, "four_phonon_percent_of_heat_carrying_phonons_scattering": 13, "tunnelling_percent_of_conductivity": 31}, "structure": {"cell": {"a": 5.403, "b": 5.517, "c": 9.387, "beta": 124.96}, "sites": [["Ca", "4e", 0.2381, 0.0459, 0.7486], ["Ga", "2a", 0, 0, 0], ["Nb", "2d", 0.5, 0, 0.5], ["O", "4e", 0.1633, 0.2071, 0.4572], ["O", "4e", 0.2494, 0.7082, 0.4553], ["O", "4e", 0.3333, 0.0231, 0.2496]], "relaxed_in": "r²SCAN", "starting_structure": "a guess, made by putting other elements into a known structure and scaling its cell"}, "ground_state": {"method": "r²SCAN", "program": "dft", "energy_above_hull_meV_per_atom": 2, "magnetic_order": "none"}, "notes_on_the_results": {"notes": ["The direction of the lowest principal value lies along b.", "The conductivity would be 11% higher without four-phonon scattering, and unchanged in the relaxation-time approximation.", "Our own correction for the longest sound waves, which phono3py's mesh samples poorly, gives 12% of the conductivity.", "The grains' walls are taken to scatter every phonon. The conductivity in grains includes 1.0 W/(m K) of tunnelling, which was calculated again with the walls' scattering added to the modes' widths. The values by axis within one grain include tunnelling.", "Tunnelling isn't calculated again for the mean values without four-phonon scattering and with one isotope of each element, but is held at 1.0 W/(m K).", "By the fitted force constants, the lowest optical mode at Γ is 115 cm⁻¹, moving the atoms mostly along a, with 42% of its kinetic energy on Nb, 24% on Ca, 19% on O (11% on O1) and 14% on Ga; and the lowest mode of the waves that double the cell, at q = (0, 0, 1/2), is 85 cm⁻¹, moving the atoms mostly along a, with 32% of its kinetic energy on Nb, 25% on O (10% on O1), 23% on Ca and 19% on Ga. A mode can be low because its atoms are heavy, so these shares needn't show which atom is held most loosely.", "At 600 K its phonons are strongly damped. Heat then also shifts their frequencies, which is left out, and can change the value by a third or more.", "A separate calculation of its harmonic spectrum, by frozen waves, found no imaginary mode at its own wavevectors."]}, "run_times": {"this_property": ["Drawing of randomly displaced supercells: 2 s on 4 vCPUs (Intel Xeon).", "r²SCAN single point, 68 runs: from 5 s (80 atoms, 4 k-points) to 34 s (100 atoms, 6 k-points) on 16 vCPUs, summing to 14 min.", "r²SCAN single point, 6 runs (60 atoms, 6 k-points): 33 to 40 s each on 4 vCPUs (Intel Xeon), summing to 3.5 min.", "r²SCAN DFPT permittivity and Born charges with their ground state (20 atoms, 36 k-points, further k-points of its own for the field's response): 26 s on 16 vCPUs (Intel Xeon).", "phono3py and FourPhonon, phonon Boltzmann transport with three-phonon scattering and randomly sampled four-phonon processes, after a fit of force constants to given forces (20 atoms, 315 three-phonon q-points): 5.0 min on 16 vCPUs (AMD EPYC).", "Together these used 5.4 vCPU-hours."]}}